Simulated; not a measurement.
{"formula": "Ta3N5", "space_group": "Cmcm", "property": "relaxed structure and ground state", "method": {"name": "r²SCAN0", "program": "dft", "in_general": "The crystal is relaxed with density functional theory in a plane-wave PAW code, using r²SCAN0, a hybrid of r²SCAN with a quarter of exact exchange, with spin. DFT starts from a learned potential's guess (PET-MAD or PET-OMat) where that lies near the starting structure, and from the starting structure too where the guess goes far. A few collinear magnetic orders are tried wherever a moment survives, and the relaxation keeps the starting symmetry unless such an order lowers it. All this is at 0 K, for perfectly ordered crystals, without zero-point energy, spin–orbit coupling, a Hubbard U or long-range dispersion forces. Here r²SCAN relaxes each crystal first and searches its magnetic orders. r²SCAN0 then relaxes it again on a coarser k-mesh, and its energy is corrected to the usual mesh by the change that r²SCAN shows between the two. In HSE06, where we tested it, that leaves an error of about 2 meV per atom in an insulator, and up to 20 in a metal. Where both functionals give a crystal no moments and a gap of over 0.15 eV, and r²SCAN shows that the coarser mesh displaces its structure, that is corrected in the same way."}, "values": {"volume_Å3_per_atom": 12.62, "density_g_per_cm3": 10.08, "formation_energy_eV_per_atom": -1.318, "band_gap_eV": 3.23, "least_direct_gap_eV": 3.44, "magnetic_order": "none"}, "structure": {"cell": {"a": 3.852, "b": 10.224, "c": 10.258}, "sites": [["Ta", "4c", 0, 0.1958, 0.25], ["Ta", "8f", 0, 0.1335, 0.5601], ["N", "4c", 0, 0.7628, 0.25], ["N", "8f", 0, 0.0469, 0.1181], ["N", "8f", 0, 0.3069, 0.0744]], "relaxed_in": "r²SCAN0", "starting_structure": "a measured one from the Crystallography Open Database", "before_relaxation": {"space_group": "Cmcm", "cell": {"a": 3.886, "b": 10.212, "c": 10.262}, "sites": [["Ta", "4c", 0, 0.1971, 0.25], ["Ta", "8f", 0, 0.1346, 0.5591], ["N", "4c", 0, 0.7632, 0.25], ["N", "8f", 0, 0.047, 0.1195], ["N", "8f", 0, 0.3086, 0.0738]]}}, "measured": ["Measured at 16 K: a = 3.886 Å, b = 10.212 Å and c = 10.262 Å (Acta Crystallographica C 47, 2291, 1991; COD 1005006). The relaxed volume is 0.8% smaller. In the measured cell, the relaxed fractional coordinates put every atom within 0.02 Å of its measured place."], "notes_on_the_results": {"notes": ["Relaxed Ta₃N₅: space group Cmcm, 16 atoms in the primitive cell, 12.62 Å³ per atom, 10.08 g/cm³", "Neighbours: Ta1 has 6 N (4 at 2.04 and 2 at 2.13 Å) and 6 Ta (2 at 3.24 and 4 at 3.25 Å). Ta2 has 6 N at 1.94 to 2.25 Å and 6 Ta at 3.00 to 3.30 Å. N1 has 4 Ta (2 at 2.04 and 2 at 2.22 Å). N2 has 3 Ta (1 at 1.94, 1 at 2.03 and 1 at 2.04 Å). N3 has 4 Ta (2 at 2.03, 1 at 2.13 and 1 at 2.25 Å).", "Formation energy: −1.318 eV per atom, from bcc Ta (space group Im-3m) and N₂ molecules.", "Magnetism: no moments.", "r²SCAN had relaxed the crystal to 12.78 Å³ per atom.", "Band gap (r²SCAN0): 3.23 eV, indirect, from a point near k = (0.29, 0, 0) to the zone-boundary point k = (0, 1, 0). The least direct gap is 3.44 eV, at a point near k = (0, 0.5, 0). On this structure r²SCAN's gap is 1.61 eV, and its least direct gap is 1.86 eV. Here k is in the reciprocal axes of the conventional cell."]}, "run_times": {"this_calculation": ["r²SCAN single point, 4 runs (16 atoms): from 6 s (24 k-points) to 12 s (180 k-points) on 4 vCPUs, summing to 38 s.", "r²SCAN relaxation (16 atoms, 48 k-points, 7 steps): 10 s on 4 vCPUs (AMD EPYC 9R45).", "r²SCAN0 relaxation (16 atoms, 24 k-points, 6 steps): 93 s on 16 vCPUs (AMD EPYC).", "r²SCAN single point with band energies (16 atoms, 48 k-points, bands at 82 k-points): 7 s on 16 vCPUs (AMD EPYC).", "r²SCAN single point with band energies, 2 runs (16 atoms, 48 k-points): 7 s (bands at 10 k-points) and 8 s (bands at 19 k-points) on 4 vCPUs.", "r²SCAN0 single point with band energies (16 atoms, 81 k-points, bands at 7 k-points): 96 s on 16 vCPUs (Intel Xeon).", "Together these used 56 vCPU-minutes."]}}